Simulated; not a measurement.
{"material": "amorphous Hf₇₆Zr₁₁Si₇Ti₆ oxide", "family": "amorphous high-κ oxides", "design": {"base": "Hf", "second": "Si", "second_percent": 7, "third": "Zr", "third_percent": 11, "fourth": "Ti", "fourth_percent": 6, "nitrogen": 0}, "nominal_atomic_percent": {"Hf": 25.33, "O": 66.67, "Si": 2.33, "Ti": 2.0, "Zr": 3.67}, "method": "The learned potential PET-MAD-S 1.6 cooled 6 melts of about 100 atoms (starting temperature 4200 to 4500 K) at 91 to 99 K/ps, with its pressure corrected to DFT's, to 45% of their starting temperature, and then to 300 K in a few ps. r²SCAN+rVV10 then relaxed each glass's atoms and volume at 0 K. Springs kept the hot anions from pairing. So fast a quench leaves more disorder than a real glass has, and the composition may really crystallise or unmix. VASP then calculated the cells in r²SCAN+rVV10 at one k-point, without spin. A cell counts as relaxed if no force is over 0.15 eV/Å. A learned potential proposes how the ions follow a strain or a field, and directions in which it slides are pinned. That can leave one cell's modulus a fifth too high. The moduli are Voigt's averages, an upper bound. Neighbours are counted within 1.32 times the cation's usual distance to its three nearest anions, and their means are over the cations. The mean bond length averages each kind of bond's median. The formation energy is from the elements' crystals and molecules, whose runs had their own cutoff and k-meshes, with no correction. The electrons' responses are plain r²SCAN's. The spectrum is of independent electrons on a finer mesh, with the empty bands raised by HSE06's shift. Tauc's line is fitted where α is 30,000 to 200,000 per cm, and no gap is given where it ends well below the cells' lowest transitions. The index is at 633 nm, from ε∞ in a finite field, with that spectrum's dispersion.", "check_against_measurements": {"summary": "Against measurements on dense films and bulk glasses of oxides and oxynitrides, this method's mean error, and its root-mean-square error in a change, were: density 1% low and 5% (45 cases); Young's modulus 18% low and 21% (29 cases); index 1% high and 3% (34 cases); dielectric constant κ 3% low and 37% (76 cases); Tauc gap 13% low and 23% (31 cases, and 1 with no value). Over amorphous materials of all sorts, they were 1% high and 2% for 50 bond lengths, and 1% high and 13% for 53 coordination numbers. No formation energy or thermal conductivity was compared.", "properties": {"density": {"bar": "met", "least_change_taken_as_resolved": "12%"}, "Young's modulus": {"bar": "missed, with an error in a change of 21% (23% among films), against a bar of 11% and 64% for predicting no change", "least_change_taken_as_resolved": "26%"}, "refractive index": {"bar": "missed, with an error in a change of 4.1% among films, against a bar of 3.5% and 19% for predicting no change", "least_change_taken_as_resolved": "7%"}, "dielectric constant κ": {"bar": "missed, with an error in a change of 37% (45% among films), against a bar of 15% and 90% for predicting no change", "least_change_taken_as_resolved": "57%"}, "Tauc gap": {"bar": "missed, with an error in a change of 23%, against a bar of 9% and 39% for predicting no change", "least_change_taken_as_resolved": "26%"}, "mean bond length": {"bar": "missed, with an error in a change of 2.7% among films, against a bar of 2% and 22% for predicting no change", "least_change_taken_as_resolved": "4%"}, "mean coordination number": {"bar": "missed, with an error in a change of 13% (15% among films), against a bar of 10% and 69% for predicting no change", "least_change_taken_as_resolved": "17%"}}}, "density_g_per_cm3": {"mean": 8.33, "standard_error": 0.122, "cells": 6}, "youngs_modulus_gpa": {"mean": 149.959, "standard_error": 6.155, "cells": 6}, "refractive_index": {"mean": 2.081, "standard_error": 0.019, "cells": 4}, "static_dielectric_constant": {"mean": 18.574, "standard_error": 1.022, "cells": 4}, "tauc_gap_ev": {"mean": 4.627, "standard_error": 0.081, "cells": 4}, "mean_coordination": {"mean": 6.302, "standard_error": 0.069, "cells": 6}, "mean_bond_length_angstrom": {"mean": 2.084, "standard_error": 0.005, "cells": 6}, "formation_energy_ev_per_atom": {"mean": -3.645, "standard_error": 0.005, "cells": 6}, "reuss_lower_bound_on_youngs_modulus_gpa": 132.148, "neighbours": {"Hf": {"O": {"number": 6.536, "median_distance_angstrom": 2.112}}, "O": {"Hf": {"number": 2.48, "median_distance_angstrom": 2.112}, "Si": {"number": 0.143, "median_distance_angstrom": 1.637}, "Ti": {"number": 0.166, "median_distance_angstrom": 1.945}, "Zr": {"number": 0.362, "median_distance_angstrom": 2.132}}, "Si": {"O": {"number": 4.071, "median_distance_angstrom": 1.637}}, "Ti": {"O": {"number": 5.5, "median_distance_angstrom": 1.945}}, "Zr": {"O": {"number": 6.545, "median_distance_angstrom": 2.132}}}, "spectrum": {"note": "Near and below the gap it includes the defect states that so fast a quench leaves.", "photon_energy_ev": [3.6, 4.1, 4.6, 5.1, 5.6, 6.1, 6.6, 7.1, 7.6], "epsilon_2": [0.0, 0.0, 0.007, 0.126, 0.559, 0.998, 1.681, 2.932, 4.204]}, "notes_on_the_results": {"remarks": ["HSE06's highest filled and lowest empty levels at Γ, which may be a defect's, lie 4.56, 4.58, 4.65, 4.70 eV apart in the cells. It puts the six levels on each side of the gap 1.24 eV further apart, on average, than r²SCAN does.", "Tauc's line is fitted to the cells' mean r²SCAN spectrum of independent electrons, raised by that much, where α is 30,000 to 200,000 cm⁻¹. α first reaches 10,000 cm⁻¹ at 5.05 eV and 100,000 cm⁻¹ at 6.00 eV.", "The cells' own indices are 2.126, 2.097, 2.037, 2.064, and those cells' mean density is 8.221 g/cm³."]}, "run_times": ["melt and quench on the learned potential PET-MAD-S 1.6 (with VASP's single points, to correct its pressure), 6 runs (99 to 102 atoms): 6,483 to 7,945 s each on 4 vCPUs (AMD EPYC).", "r²SCAN+rVV10 relaxation in VASP, 6 runs (99 to 102 atoms): 347 to 5,241 s each on 16 vCPUs (AMD EPYC, Intel Xeon).", "r²SCAN response to a field in VASP, 4 runs (99 to 102 atoms): 1,758 to 2,699 s each on 16 vCPUs (AMD EPYC).", "r²SCAN+rVV10 force constants in VASP, 4 runs (99 to 102 atoms): 718 to 1,250 s each on 16 vCPUs (AMD EPYC, Intel Xeon).", "r²SCAN+rVV10 elastic constants in VASP, 6 runs (99 to 102 atoms): 1,167 to 1,850 s each on 16 vCPUs (AMD EPYC, Intel Xeon).", "HSE06 levels in VASP, 4 runs (99 to 102 atoms): 203 to 352 s each on 16 vCPUs (AMD EPYC, Intel Xeon).", "r²SCAN optical spectrum in VASP, 4 runs (99 to 102 atoms): 822 to 1,196 s each on 16 vCPUs (AMD EPYC, Intel Xeon)."]}